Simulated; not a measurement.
{"material": "amorphous SiO₂/largely crystalline HfO₂ with an oxide layer of 50% Dy and 50% Sm", "family": "dipole layers between amorphous silica and largely crystalline hafnia", "design": {"dopant": "Dy", "codopant": "Sm", "share": 50}, "added_cations_1e14_per_cm2": {"Dy": 3.63, "Sm": 3.63}, "method": "Learned potentials made this structure. NEP89 quenched the two films, and PET-MAD relaxed them, and then, with every mass set to 25 u, melted the middle of the stack at 5000 K, held it at 3200 K for 4.5 ps, cooled it to 1400 K in 9 ps and then to 100 K, and relaxed it. r²SCAN in our DFT code at 500 eV (PAW, Γ point, dipole correction) then relaxed it for up to 12 steps, towards 0.12 eV/Å. Atoms tagged 0 stayed where the potentials put them, and those tagged 2 moved as one body. The undoped stacks' and crystalline oxides' values were calculated beforehand in our DFT code, with the same PAW files. A threshold shift is the vacuum step of a blank, which is the same stack with a layer of HfO₂, less this stack's. The learned potential is poor for open 4f shells, so it melted Y in place of Dy, and only the DFT relaxation tells the two apart. There Dy is trivalent, with its 4f electrons held in the core, so their levels are left out of the gap. The learned potential is poor for open 4f shells, so it melted Y in place of Sm, and only the DFT relaxation tells the two apart. There Sm is trivalent, with its 4f electrons held in the core, so their levels are left out of the gap.", "check_against_measurements": "This method missed its check: for six elements, differences between mean shifts were 0.32 V off, where 0.25 was allowed and predicting no change gives 0.44. That supports a large change's direction, and not its size. The other quantities are unchecked. Measured with Dy alone, in other stacks: about −0.25 V from a 1 nm cap, of which an unknown share reached the interface (Van Elshocht et al., Journal of Vacuum Science and Technology B 27, 209, 2009). No measured shift was compared for Sm.", "limits": "There is no silicon channel, gate metal or fixed charge, and the layer was put at the interface by hand. The potentials have no explicit long-range electrostatics. PET-MAD's energies favour large dipoles more than r²SCAN's do, so it probably exaggerates differences between layers. The slab's free faces can set its gap. The melt's height is fixed by an assumed volume for each oxide, which the added thickness mostly repeats.", "note": "This is one small glass. Its step scatters from glass to glass by 0.6 to 1.2 V, depending on the layer, so only the mean of many is a prediction. A state's shares are as our DFT code divides it among the atoms, and another division would give other shares.", "caution": "Some of these results are doubtful; see the notes after them.", "zero_of_the_shifts": "The blank only adds HfO₂ to HfO₂, which should shift nothing, yet its vacuum step lies 0.26 ± 0.05 V from that of the stack with no layer, for an unknown cause. So the zero of these shifts is unsure by about that much, and those from the blank were mostly more negative than the measured ones.", "threshold_shift_of_all_cells_V": {"mean": -0.524, "standard_error": 0.077, "cells": 128, "mean_from_the_stack_with_no_layer": -0.259}, "r2SCAN": {"vacuum_step_hafnia_less_silica_eV": -1.592, "slab_gap_eV": 4.25, "highest_filled_state_shares": {"O": 0.95, "Si": 0.0, "Hf": 0.04, "Dy": 0.0, "Sm": 0.01}, "lowest_empty_state_shares": {"O": 0.4, "Si": 0.0, "Hf": 0.6, "Dy": 0.0, "Sm": 0.0}, "threshold_shift_V": 0.363, "largest_force_left_eV_per_angstrom": 0.061, "dopants": {"Dy": {"effective_coordination_number": 5.4, "oxygen_bond_angstrom": 2.254, "share_of_its_oxygens_on_Si": 0.24, "share_of_its_oxygens_on_Hf": 0.81}, "Sm": {"effective_coordination_number": 5.32, "oxygen_bond_angstrom": 2.31, "share_of_its_oxygens_on_Si": 0.37, "share_of_its_oxygens_on_Hf": 0.68}}, "Si_O_Si_bridges": 44, "oxygens_on_one_Si": 8, "O_O_bonds": 0}, "structure_from_the_learned_potentials": {"cell_angstrom": [10.5, 10.5, 29.0], "elements": "O Si O O Si Si O O O O O Si O Si O Si O O Si O O O O Si Si O Si O Si O Si O O O Si Si O O Si O O O Si O Si O Si Si Si O O O Si Si O O O Si O O O O O O O Si O O O O O O O O O Hf Hf O O O O O O O O Hf O O O O O O O Hf O O O O O O Hf Hf O O O O Hf O Hf Hf O O O Hf Hf O O O O Hf O O O Hf O Hf O O O Hf Hf Hf O Hf O Hf O Hf Hf Hf Hf O O Hf O O O O Dy O Dy Sm Dy Sm Sm O O O O O O O Sm Dy", "tags": "10000011001001100010110110111100101010111001000100110000111000100000101021221112222212211222121221111221111112211112122111212222222222111122111111111111111111111111", "positions_angstrom": [[8.406, 9.471, 9.495], [5.124, 1.172, 6.098], [5.323, 3.706, 8.436], [8.865, 1.651, 5.801], [7.66, 2.62, 6.32], [10.136, 1.412, 6.771], [6.36, 9.815, 11.082], [3.65, 0.987, 10.023], [8.237, 4.099, 6.067], [4.528, 6.225, 8.442], [0.338, 8.379, 12.178], [8.641, 9.618, 7.928], [7.549, 8.554, 5.076], [1.31, 3.864, 14.522], [3.006, 2.686, 11.882], [0.167, 6.698, 8.462], [8.772, 8.165, 7.226], [3.753, 8.69, 8.903], [2.995, 10.112, 9.35], [9.89, 0.076, 7.649], [0.02, 4.181, 10.34], [5.383, 1.006, 12.742], [0.75, 8.021, 7.666], [9.775, 7.411, 11.438], [1.944, 8.834, 12.092], [2.434, 0.303, 7.962], [7.299, 8.708, 10.397], [8.229, 7.93, 11.471], [2.876, 2.467, 10.321], [3.239, 3.926, 9.638], [5.025, 7.752, 8.486], [9.002, 6.321, 5.257], [6.218, 1.834, 10.183], [10.246, 2.674, 7.8], [9.227, 1.814, 11.854], [6.013, 2.256, 8.633], [10.322, 0.939, 12.537], [3.163, 4.462, 7.038], [10.473, 2.758, 9.455], [1.028, 4.399, 12.998], [10.16, 0.022, 17.962], [3.552, 1.296, 5.718], [1.809, 5.321, 6.736], [2.836, 7.602, 12.655], [9.44, 5.14, 6.286], [1.423, 5.681, 8.289], [2.34, 0.419, 6.352], [10.277, 4.473, 11.95], [8.935, 7.883, 5.617], [7.305, 10.165, 7.203], [2.118, 9.45, 10.571], [9.257, 1.364, 15.469], [4.047, 4.688, 8.43], [1.264, 8.144, 6.117], [5.156, 1.198, 7.736], [0.493, 4.634, 6.016], [6.282, 7.796, 9.535], [6.346, 0.874, 11.478], [9.314, 1.904, 10.222], [9.471, 5.82, 7.763], [0.996, 1.225, 5.946], [10.416, 8.448, 5.213], [9.695, 5.967, 12.175], [2.024, 6.709, 5.87], [6.22, 2.295, 5.608], [6.49, 9.203, 6.155], [7.465, 2.416, 7.924], [5.609, 8.139, 7.01], [10.265, 7.166, 9.923], [2.268, 9.375, 5.829], [1.398, 2.094, 9.756], [5.518, 10.246, 5.42], [4.243, 5.035, 23.874], [2.786, 3.314, 17.711], [6.727, 10.284, 22.106], [8.202, 3.284, 23.493], [9.504, 6.721, 19.709], [4.996, 8.564, 20.181], [1.55, 7.233, 15.759], [1.477, 3.281, 22.107], [4.245, 8.533, 23.87], [6.724, 3.285, 22.111], [9.45, 3.292, 21.906], [4.245, 1.534, 23.871], [7.807, 6.083, 19.232], [5.612, 5.035, 22.401], [4.202, 10.286, 21.914], [2.916, 1.643, 19.799], [7.986, 3.506, 18.512], [1.477, 6.781, 22.11], [1.803, 1.529, 23.921], [9.497, 1.536, 23.859], [9.899, 8.981, 15.268], [0.364, 5.031, 22.392], [7.74, 1.256, 12.286], [7.057, 8.535, 23.922], [1.802, 5.028, 23.922], [2.75, 7.015, 18.4], [4.087, 8.308, 16.072], [5.434, 1.638, 20.265], [9.297, 10.392, 19.753], [0.367, 8.53, 22.39], [4.199, 6.786, 21.915], [4.741, 2.118, 15.092], [8.154, 5.026, 16.399], [10.497, 3.081, 18.017], [6.666, 5.119, 17.84], [8.126, 8.006, 16.968], [8.731, 9.906, 16.544], [0.367, 1.53, 22.39], [7.058, 1.533, 23.921], [2.877, 4.951, 19.931], [0.07, 4.333, 15.5], [6.677, 1.603, 18.557], [4.03, 3.332, 19.764], [1.803, 8.532, 23.921], [0.157, 1.471, 20.202], [6.726, 6.784, 22.111], [1.48, 10.281, 22.104], [4.192, 3.582, 16.26], [7.656, 10.187, 18.463], [7.218, 2.153, 16.627], [9.496, 5.036, 23.867], [9.461, 3.119, 19.826], [9.497, 8.532, 23.862], [8.203, 6.782, 23.494], [4.197, 3.289, 21.916], [9.45, 6.785, 21.905], [7.055, 5.034, 23.924], [2.948, 3.28, 23.5], [8.204, 10.282, 23.491], [5.614, 1.533, 22.399], [9.453, 10.284, 21.905], [2.95, 10.28, 23.497], [6.899, 10.005, 15.649], [2.392, 8.614, 17.027], [8.119, 1.573, 20.056], [4.236, 6.65, 19.741], [2.949, 6.78, 23.5], [5.615, 8.534, 22.399], [4.082, 10.434, 19.79], [5.405, 4.981, 20.25], [0.005, 4.969, 20.176], [9.045, 3.201, 16.571], [10.144, 8.582, 20.208], [5.307, 5.139, 16.1], [2.529, 9.734, 18.782], [5.156, 0.221, 18.109], [3.37, 1.389, 13.438], [2.729, 4.592, 15.038], [1.534, 5.114, 18.259], [6.775, 1.303, 14.616], [1.553, 1.232, 18.078], [5.984, 8.734, 17.327], [3.282, 6.78, 14.604], [5.352, 3.359, 18.115], [1.88, 10.418, 16.277], [10.422, 6.56, 17.952], [9.19, 3.363, 12.432], [5.502, 6.745, 18.186], [2.203, 10.051, 13.157], [1.622, 2.284, 14.618], [0.483, 0.237, 14.448], [9.702, 6.801, 15.95]]}, "structure_after_r2SCAN": {"cell_angstrom": [10.5, 10.5, 29.0], "elements": "O Si O O Si Si O O O O O Si O Si O Si O O Si O O O O Si Si O Si O Si O Si O O O Si Si O O Si O O O Si O Si O Si Si Si O O O Si Si O O O Si O O O O O O O Si O O O O O O O O O Hf Hf O O O O O O O O Hf O O O O O O O Hf O O O O O O Hf Hf O O O O Hf O Hf Hf O O O Hf Hf O O O O Hf O O O Hf O Hf O O O Hf Hf Hf O Hf O Hf O Hf Hf Hf Hf O O Hf O O O O Dy O Dy Sm Dy Sm Sm O O O O O O O Sm Dy", "tags": "10000011001001100010110110111100101010111001000100110000111000100000101021221112222212211222121221111221111112211112122111212222222222111122111111111111111111111111", "positions_angstrom": [[8.375, 9.48, 9.496], [5.124, 1.172, 6.098], [5.323, 3.706, 8.436], [8.865, 1.651, 5.801], [7.66, 2.62, 6.32], [10.136, 1.412, 6.771], [6.213, 9.788, 10.974], [3.554, 0.974, 10.069], [8.237, 4.099, 6.067], [4.528, 6.225, 8.442], [0.157, 8.462, 12.136], [8.641, 9.618, 7.928], [7.549, 8.554, 5.076], [0.928, 3.73, 14.483], [2.9, 2.785, 11.861], [0.167, 6.698, 8.462], [8.772, 8.165, 7.226], [3.753, 8.69, 8.903], [2.95, 10.096, 9.342], [9.89, 0.076, 7.649], [-0.123, 4.186, 10.295], [5.124, 0.977, 12.594], [0.75, 8.021, 7.666], [9.657, 7.421, 11.405], [1.796, 8.794, 11.979], [2.434, 0.303, 7.962], [7.238, 8.719, 10.36], [8.116, 7.941, 11.469], [2.791, 2.484, 10.312], [3.209, 3.907, 9.598], [5.025, 7.752, 8.486], [9.002, 6.321, 5.257], [6.137, 1.856, 10.174], [10.246, 2.674, 7.8], [9.005, 1.863, 11.741], [6.013, 2.256, 8.633], [10.216, 1.128, 12.391], [3.163, 4.462, 7.038], [10.385, 2.75, 9.444], [0.739, 4.26, 12.95], [9.66, -0.082, 17.819], [3.552, 1.296, 5.718], [1.809, 5.321, 6.736], [2.616, 7.497, 12.443], [9.44, 5.14, 6.286], [1.423, 5.681, 8.289], [2.34, 0.419, 6.352], [10.039, 4.459, 11.88], [8.935, 7.883, 5.617], [7.305, 10.165, 7.203], [1.979, 9.425, 10.473], [8.823, 1.295, 15.332], [4.047, 4.688, 8.43], [1.264, 8.144, 6.117], [5.156, 1.198, 7.736], [0.493, 4.634, 6.016], [6.29, 7.748, 9.503], [6.168, 0.832, 11.409], [9.159, 1.916, 10.116], [9.471, 5.82, 7.763], [0.996, 1.225, 5.946], [10.416, 8.448, 5.213], [9.576, 5.988, 12.153], [2.024, 6.709, 5.87], [6.22, 2.295, 5.608], [6.49, 9.203, 6.155], [7.465, 2.416, 7.924], [5.609, 8.139, 7.01], [10.208, 7.165, 9.913], [2.268, 9.375, 5.829], [1.309, 2.102, 9.776], [5.518, 10.246, 5.42], [3.634, 4.962, 23.711], [2.325, 3.2, 17.613], [6.118, 10.211, 21.943], [7.593, 3.212, 23.33], [8.973, 6.66, 19.513], [4.464, 8.481, 19.977], [1.072, 7.147, 15.557], [0.868, 3.208, 21.944], [3.636, 8.46, 23.707], [6.115, 3.213, 21.947], [8.84, 3.22, 21.743], [3.636, 1.461, 23.708], [7.247, 6.111, 19.044], [5.003, 4.962, 22.238], [3.593, 10.214, 21.75], [2.367, 1.548, 19.667], [7.513, 3.52, 18.385], [0.868, 6.708, 21.946], [1.194, 1.456, 23.758], [8.888, 1.464, 23.696], [9.357, 8.835, 15.069], [-0.245, 4.959, 22.229], [7.583, 1.166, 12.203], [6.448, 8.463, 23.758], [1.193, 4.956, 23.759], [2.196, 6.91, 18.245], [3.58, 8.237, 15.984], [4.885, 1.581, 20.118], [8.765, 10.322, 19.598], [-0.242, 8.458, 22.227], [3.59, 6.714, 21.752], [4.36, 2.051, 14.993], [7.699, 4.933, 16.203], [10.024, 2.985, 17.889], [6.192, 5.044, 17.648], [7.677, 7.891, 16.851], [8.268, 9.769, 16.407], [-0.242, 1.458, 22.226], [6.449, 1.461, 23.757], [2.318, 4.862, 19.774], [-0.356, 4.198, 15.389], [6.155, 1.533, 18.428], [3.479, 3.244, 19.593], [1.194, 8.46, 23.758], [-0.389, 1.384, 20.052], [6.117, 6.711, 21.948], [0.871, 10.209, 21.941], [3.749, 3.475, 16.155], [7.144, 10.105, 18.324], [6.791, 2.09, 16.564], [8.886, 4.964, 23.703], [8.947, 3.051, 19.677], [8.888, 8.46, 23.698], [7.594, 6.71, 23.331], [3.588, 3.217, 21.752], [8.841, 6.712, 21.742], [6.446, 4.961, 23.761], [2.339, 3.207, 23.336], [7.594, 10.21, 23.328], [5.005, 1.461, 22.236], [8.844, 10.212, 21.742], [2.34, 10.208, 23.334], [6.454, 9.915, 15.528], [1.862, 8.485, 16.88], [7.589, 1.515, 19.886], [3.68, 6.545, 19.582], [2.34, 6.708, 23.336], [5.006, 8.462, 22.236], [3.533, 10.363, 19.632], [4.834, 4.893, 20.119], [-0.554, 4.902, 20.007], [8.601, 3.124, 16.446], [9.605, 8.51, 20.047], [4.855, 5.038, 15.897], [2.01, 9.638, 18.632], [4.624, 0.205, 17.969], [3.082, 1.356, 13.332], [2.274, 4.512, 15.055], [1.015, 5.0, 18.085], [6.474, 1.272, 14.488], [1.049, 1.14, 17.921], [5.493, 8.638, 17.286], [2.983, 6.647, 14.472], [4.882, 3.305, 17.972], [1.383, 10.304, 16.155], [9.917, 6.466, 17.773], [8.84, 3.424, 12.266], [4.911, 6.564, 18.017], [2.053, 9.964, 13.078], [1.321, 2.173, 14.588], [0.112, 0.039, 14.256], [9.228, 6.683, 15.76]]}, "notes_on_the_results": {"known_limit": "Where our DFT code holds a lanthanide's 4f shell in the core, it uses pslibrary's PAW files with an added f projector. That projector was set by agreement with VASP, so a repeat in VASP isn't wholly independent. "}, "run_times": ["melt and quench of 2 cells with the learned potential PET-MAD, 64 runs (164 atoms): 3,714 to 6,602 s each on 4 vCPUs (AMD EPYC).", "r²SCAN relaxation in our DFT code, 128 runs (164 atoms): 125 to 1,239 s each on 16 vCPUs (AMD EPYC, Intel Xeon).", "HSE06 single point in our DFT code, 4 runs (164 atoms): 522 to 854 s each on 16 vCPUs (AMD EPYC, Intel Xeon)."]}